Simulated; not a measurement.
{"formula": "Sr2SnS4", "space_group": "Ama2", "property": "second-order optical susceptibility", "method": {"name": "r²SCAN perturbation theory to third order, for the electrons at low frequency with the ions held, on the structure from r²SCAN+rVV10", "program": "The DFT code, with our own scripts for the figures over directions", "known_error": "In our tests on 17 crystals with gaps over 1.5 eV in r²SCAN, a main entry was typically 15% from the one measured with infrared light and at worst 3 times it, in NaNO₂, and small entries were far rougher."}, "notes": ["The response has local fields but no excitons, and keeps r²SCAN's own gap, which is about 3.1 eV on its k-mesh, though a mesh can miss the band edges.", "d is half of χ⁽²⁾, in Voigt's notation with x, y and z along a, b and c. Symmetry, and Kleinman's at low frequency, gives the entries that aren't listed, and all change sign in the inverted crystal.", "A powder's d is Kurtz and Perry's root mean square over orientations, which ignores phase matching. The largest d is a size, without its sign.", "Miller's ratio is the powder's d over the cube of the mean linear susceptibility.", "Where a cation has a lone pair, as Pb, Bi and Sn can, r²SCAN can greatly overstate the polar distortion, as it did in PbTiO₃ and Sn₂P₂S₆.", "The values leave out spin–orbit coupling.", "The remaining notes are on the crystal's structure and ground state.", "The gap in r²SCAN+rVV10 is typically 20 to 30% too narrow, by our tests."], "values": {"powder_d_pm_per_V": 10.1, "largest_d_with_pump_and_harmonic_polarised_alike_pm_per_V": 15.8, "light_polarised_for_that_d": "at θ = 51° from z and φ = 90° from x", "d_pm_per_V": {"d32": -12.6, "d31": 10.2, "d33": -5.86}, "refractive_indices_for_light_polarised": {"along a": 2.189, "along b": 2.159, "along c": 2.236}, "miller_ratio_pm_per_V": 0.181}, "structure": {"cell": {"a": 9.981, "b": 10.312, "c": 7.269}, "sites": [["Sr", "4a", 0, 0, 0], ["Sr", "4b", 0.25, 0.1912, 0.4607], ["Sn", "4b", 0.25, 0.2773, 0.9725], ["S", "4b", 0.25, 0.0701, 0.8145], ["S", "4b", 0.25, 0.4396, 0.7378], ["S", "8c", 0.0546, 0.2742, 0.1646]], "relaxed_in": "r²SCAN+rVV10", "starting_structure": "a measured one from the Crystallography Open Database"}, "ground_state": {"method": "r²SCAN+rVV10", "program": "dft", "energy_above_hull_meV_per_atom": 20, "magnetic_order": "none"}, "run_times": {"this_property": ["r²SCAN DFPT Raman tensors and χ⁽²⁾ with their ground state (14 atoms, 18 k-points, further k-points of its own for the field's response): 4.1 min on 16 vCPUs (AMD EPYC)."]}}